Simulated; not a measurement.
{"formula": "HfFe", "space_group": "Pm-3m", "property": "orbital make-up of the electronic states", "method": {"name": "r²SCAN, with Löwdin's projections of the states", "program": "our DFT code", "known_error": "In our tests on 61 crystals, our DFT code and VASP agreed within 0.05 eV on a centre and 1 point on a share nine times in ten, but another choice of orbitals often changes a share by 10 to 60% of itself, and typically moves a centre by 0.1 eV, or by 0.3 for an early metal's d and 0.7 for a metal's p."}, "notes": ["Our DFT code projects the states on free atoms' orbitals, made orthogonal by Löwdin's method, and our own script averages over energy, so counts and shares are approximate.", "A shell's centre is the mean energy of the middle 80% of its filled states, over all its element's atoms, and its marks are the means around their 10% and 90% points. Its count includes its share of the bonds, so a formally empty shell has one too.", "Energies are from the Fermi level, and states are counted down to −12 eV, or −17 for Hf 5d. A shell may have gaps between its marks, so its centre is a mean and needn't be a level. Weight in a distant band can pull a mark far out, and the centre too.", "Densities of states are of both spins, and are converged to about 5%, except beside narrow peaks and in dips. Those at the Fermi level are averaged over about 0.1 eV, so beside a steep edge they take in its tail.", "The rest of the states lies in shells that aren't named, such as most elements' outer s, or in no orbital, as between the atoms. Most metals' empty p shells aren't projected on, so their neighbours' counts and shares take in part of that weight.", "These states are calculated without spin–orbit coupling, which would split Hf 5d.", "The remaining notes are on the crystal's structure and ground state.", "r²SCAN puts the magnetic metals Cr, Fe and Co too low in energy beside many of their compounds, so one that has been made can seem unstable, most of all where that element is among its competing phases."], "caution": "The crystal's structure or ground state is in some doubt; see the notes after the results.", "values": {"filled_shells": {"Hf 5d": {"electrons_per_atom": 3.1, "centre_eV": -2.35, "lower_mark_eV": -4.1, "upper_mark_eV": -1.0}, "Fe 3d": {"electrons_per_atom": 7.0, "centre_eV": -1.57, "lower_mark_eV": -3.0, "upper_mark_eV": -0.7}}, "states_at_the_fermi_level_per_eV_per_atom": 0.34, "mean_states_per_eV_per_atom_in_ranges_from_the_fermi_level": {"−1.5 to 0 eV": 1.6, "−0.3 to 0 eV": 0.29, "0 to 0.3 eV": 0.35, "0 to 1.5 eV": 0.63}, "shares_at_the_fermi_level_percent": {"Fe 3d": 53, "Hf 5d": 28, "the rest": 19}, "states_at_the_fermi_level_per_eV_per_atom_of_its_element": {"Hf 5d": 0.19, "Fe 3d": 0.36}}, "structure": {"cell": {"a": 3.133}, "sites": [["Hf", "1a", 0, 0, 0], ["Fe", "1b", 0.5, 0.5, 0.5]], "relaxed_in": "r²SCAN", "starting_structure": "a calculated one, made by putting other elements into a structure from the Materials Project or the Crystallography Open Database and relaxing it with the learned potential PET-OMat"}, "ground_state": {"method": "r²SCAN", "program": "our DFT code", "energy_above_hull_meV_per_atom": 61, "magnetic_order": "antiferromagnetic"}, "notes_on_the_results": {"notes": ["Within 1.5 eV of the Fermi level the density of states, per eV and atom and averaged over about 0.1 eV, is highest (3.01) at −1.20 eV. It stays above half of that from −2.03 to −0.73 eV, which reaches beyond those 1.5 eV. Within 1.5 eV of the Fermi level it is lowest (0.27) at −0.15 eV.", "The remaining notes are on the crystal's structure and ground state.", "Learned potentials relaxed some other structures of this formula and put them higher, and DFT didn't calculate them, so one may still be lower.", "DFT often gives a metal weak moments that the real one lacks, so this one's may not be real.", "In its magnetic order, a distortion strains the crystal by up to 0.6%, which is averaged out in the structure that is given."]}, "run_times": {"this_property": ["Our DFT code, r²SCAN single point with density of states (4 atoms, 726 k-points, 4,851-point k-mesh for the density of states, spin-polarised): 62 s on 4 vCPUs (Intel Xeon)."]}}